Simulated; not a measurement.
{"formula": "MnC4N6", "space_group": "P4_2/mnm", "property": "magnetocrystalline anisotropy and orbital moments", "method": {"name": "r²SCAN with spin–orbit coupling, in the projected form, by second variation, without the spins' canting", "program": "dft", "known_error": "On insulators with first-row d³ or high-spin d⁵ ions in our tests, it missed the measured anisotropy by up to 0.35 meV per magnetic atom. On eight of those in the DFT code, second variation missed by up to 0.13 meV, which was half of that crystal's measured value, and gave the wrong sign for one with a tiny anisotropy. r²SCAN has no unique form for spins that can tilt. On 60 random magnets with small cells, in the DFT code but with older PAW data and coarser k-meshes, the spin–orbit part in its multicollinear form, which we trust less, differed from the projected form's by a median of 21%, and had the other sign for 6."}, "notes": ["In the calculated order, spins are opposed in all of the Mn–Mn pairs at 6.20 Å and in none at 6.95 Å. The real crystal's pattern can be another.", "The anisotropy is for 0 K, and includes the dipolar energy.", "The remaining notes are on the crystal's structure and ground state.", "r²SCAN can choose the wrong magnetic order, or give one to a crystal that really has none."], "caution": "Some of these results are doubtful; see the notes after them.", "structure": {"cell": {"a": 6.953, "c": 7.541}, "sites": [["Mn", "2a", 0, 0, 0], ["C", "8j", 0.302, 0.302, 0.1504], ["N", "4f", 0.2372, 0.2372, 0], ["N", "8j", 0.3494, 0.3494, 0.2918]], "relaxed_in": "r²SCAN", "starting_structure": "a calculated one from the Materials Cloud three-dimensional crystals database, as copied in the data set Massive Atomic Diversity"}, "values": {"anisotropy_constant_MJ_per_m3": 0.014, "anisotropy_energy_meV_per_magnetic_atom": 0.016, "easy_axis": "c", "direction_is_clear_of_the_known_error": false}, "ground_state": {"method": "r²SCAN", "program": "dft", "energy_above_hull_meV_per_atom": 301, "magnetic_order": "antiferromagnetic"}, "notes_on_the_results": {"notes": ["Spin–orbit coupling is added to the collinear state by second variation. In r²SCAN the spin moments within atomic spheres are Mn ±4.18 μB. Without spin–orbit coupling, and on a rough k-mesh, the gap is about 2.9 eV.", "The easy axis comes out as c. Spins at right angles to it, along a, cost 0.0158 meV per magnetic atom more, so K = 0.0139 MJ/m³. K is less than semilocal functionals usually miss by in an insulator, so which direction is easier isn't settled.", "In meV per magnetic atom, the energy along a less that along c is made of +0.0168 from spin–orbit coupling in second variation and −0.0009 from the dipolar fields between the atoms (without a sample's shape). Half the change in each element's spin–orbit energy is Mn +0.0119, C +0.0023, N +0.0028. That splits what two elements cause together equally between them, and would add up to the first part if second order were exact.", "Orbital moments projected on orthogonalised (Löwdin) atomic orbitals are all under 0.002 μB.", "The dipolar part is summed over the spin density of the run without spin–orbit coupling. It leaves out each atom's field on itself, taking an atom to be all the points that lie nearest to it. With touching spheres as the atoms, it would be −0.0070 meV per magnetic atom, in place of −0.0009.", "In its projected form, r²SCAN sees the spin density only along the direction that is being tested, so a tilt of the spins away from that direction has no exchange field. Symmetry lets the spins cant when they lie along some of these directions. The projected form leaves out the energy of that canting, which can exceed the whole anisotropy, and reverse its sign. Second variation in the multicollinear form, which includes canting but can also give an ion a false anisotropy, above all one of spin ½, would make the whole energy along a less that along c +0.049 meV per magnetic atom, in place of +0.016.", "The finest k-mesh has 256 points, with a smearing of 0.05 eV. The directions are compared by their free energies at that smearing. The PAW data and the cutoff, of 561 eV, are the defaults of the DFT code.", "The remaining notes are on the crystal's structure and ground state.", "Without a U, the gap in r²SCAN of a compound with moments on an open d shell can be several times too narrow."]}, "run_times": {"this_property": ["r²SCAN single point (22 atoms, 32 k-points, spin-polarised): 26 s on 4 vCPUs (Intel Xeon).", "NumPy and SciPy, dipolar sum over the spin density: 32 s on 4 vCPUs (Intel Xeon).", "r²SCAN single point with force-theorem magnetic anisotropy, continued from the converged state, 3 runs (22 atoms, 32 k-points, spin-polarised): from 76 s to 3.9 min (256-point k-mesh for the non-self-consistent bands) on 4 vCPUs (Intel Xeon), summing to 8.2 min.", "Together these used 37 vCPU-minutes."]}}